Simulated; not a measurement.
{"formula": "Ru2VGe", "space_group": "P4/mmm", "property": "Mössbauer parameters", "of": {"nucleus": "99Ru"}, "method": {"name": "r²SCAN", "program": "dft", "known_error": "In our tests its isomer shifts missed 11 measured ones by 0.06 mm/s on average, of a range of 1.9."}, "notes": ["The parameters are for atoms at rest. Velocities are for the γ ray of 89.4 keV. The coupling is eQVzz, for the excited level's tabulated quadrupole moment Q of +231 mb (Stone, IAEA, INDC(NDS)-0833, 2021).", "The hyperfine field rests on the calculated magnetic order, leaves out its orbital and dipolar parts, which can be as large, and isn't given as a value. In our tests on two oxides, with parallel spins, it was 0.9 and 2.9 times the measured one.", "The isomer shift is against Ru metal, from the density at the nucleus by a straight line that is fitted to the measured shifts of 11 sites. Four of those are complex ions, which we calculated in salts of our own choice. We haven't compared this nucleus's calculated couplings with measured ones.", "The gradients are those of the magnetic state, whose order, uneven filling of the orbitals or slight distortion can give a site a gradient or an asymmetry that the structure's symmetry forbids.", "The remaining notes are on the crystal's structure and ground state.", "r²SCAN can give a metal moments that are too large, or that the real one lacks, and can choose the wrong order."], "values": {"sites": {"Ru": {"isomer_shift_mm_per_s": -0.38, "quadrupole_coupling_mm_per_s": -0.14, "Vzz_1e21_V_per_m2": -1.79, "asymmetry": 0.69, "Vzz_axis": "at right angles to c", "contact_hyperfine_field_T": null}}}, "structure": {"cell": {"a": 4.217, "c": 3.021}, "sites": [["Ru", "2e", 0, 0.5, 0.5], ["V", "1a", 0, 0, 0], ["Ge", "1c", 0.5, 0.5, 0]], "relaxed_in": "r²SCAN", "starting_structure": "a calculated one from the Open Quantum Materials Database"}, "ground_state": {"method": "r²SCAN", "program": "dft", "energy_above_hull_meV_per_atom": 77, "magnetic_order": "antiferromagnetic"}, "notes_on_the_results": {"notes": ["At Ru the calculation gives a contact hyperfine field of zero.", "By Löwdin's projections, Ru's d orbitals hold 7.49 electrons, and dxy + dx²−y² − (dxz + dyz)/2 − dz² is −0.04, with z along the axis of Vzz. These counts move charge from anions to cations, so they compare only between sites with like neighbours, and to about 0.03 electron. A positive imbalance makes Vzz more positive, but uneven p orbitals, which aren't counted, often outweigh it.", "The remaining notes are on the crystal's structure and ground state.", "The crystal lies 77 meV per atom above another structure of this formula, one from the Materials Project in space group Fm-3m."]}, "run_times": {"this_property": ["r²SCAN single point with electric field gradients, 2 runs (8 atoms, spin-polarised): 52 s (1,782 k-points) and 97 s (3,528 k-points) on 16 vCPUs (Intel Xeon).", "r²SCAN single point (8 atoms, 1,920 k-points, spin-polarised): 95 s on 16 vCPUs (Intel Xeon).", "Together these used 65 vCPU-minutes."]}}